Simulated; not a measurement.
{"formula": "BaGa2Sb2O7", "space_group": "R32", "property": "Mössbauer parameters", "of": {"nucleus": "121Sb"}, "method": {"name": "r²SCAN", "program": "dft", "known_error": "In our tests its isomer shifts missed 16 measured ones by 0.5 mm/s on average, and its quadrupole couplings missed 83 measured ones of various elements, three of them Sb's, by 10% in the median."}, "notes": ["The parameters are for atoms at rest. Velocities are for the γ ray of 37.13 keV. The coupling is eQVzz, for the ground level's tabulated quadrupole moment Q of −543 mb (Stone, IAEA, INDC(NDS)-0833, 2021).", "The isomer shift is against InSb, from the density at the nucleus by a straight line that is fitted to the measured shifts of 16 sites. In our tests that line put InSb itself at +0.47 mm/s, and not at zero. How well it ranks similar crystals hasn't been tested.", "Spin–orbit coupling is left out, which can move the gradients at and beside Sb. In our tests it moved some heavy elements' by next to nothing, and Bi's in Bi₂Se₃ by over half.", "The remaining notes are on the crystal's structure and ground state.", "The gap in r²SCAN is typically 20 to 30% too narrow, by our tests."], "values": {"sites": {"Sb": {"isomer_shift_mm_per_s": -1.74, "quadrupole_coupling_mm_per_s": 14.95, "Vzz_1e21_V_per_m2": -34.1, "asymmetry": 0, "Vzz_axis": "along c"}}}, "structure": {"cell": {"a": 5.519, "c": 24.686}, "sites": [["Ba", "3a", 0, 0, 0], ["Ga", "6c", 0, 0, 0.4275], ["Sb", "6c", 0, 0, 0.2226], ["O", "3b", 0, 0, 0.5], ["O", "18f", 0.0091, 0.6052, 0.9324]], "relaxed_in": "r²SCAN", "starting_structure": "a calculated one, made by putting other elements into a structure from the Materials Project or the Crystallography Open Database and relaxing it with the learned potential PET-OMat"}, "ground_state": {"method": "r²SCAN", "program": "dft", "energy_above_hull_meV_per_atom": 9, "magnetic_order": "none"}, "notes_on_the_results": {"notes": ["By Löwdin's projections, Sb's valence shell holds 1.59 s and 1.94 p electrons, of which the p orbital along the axis of Vzz holds 0.89 electrons, and the two across it 0.52 each on average. These counts move charge from anions to cations, so they compare only between sites with like neighbours, and to about 0.03 electron. In our tests such counts followed large changes of a gradient, but not always those of about 10%. In a few test crystals an s electron was worth about −19 mm/s of shift, and a p electron +1."]}, "run_times": {"this_property": ["r²SCAN single point with electric field gradients (12 atoms, 196 k-points): 14 s on 4 vCPUs (AMD EPYC).", "r²SCAN single point (12 atoms, 196 k-points): 18 s on 4 vCPUs (AMD EPYC).", "Together these used 2.1 vCPU-minutes."]}}